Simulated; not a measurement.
{"formula": "HfGeS", "space_group": "P4/nmm", "property": "surface energy and work function", "of": {"face": "(0 0 1)", "termination": "S, with Hf at 0.85 Å beneath it as cut"}, "method": {"name": "r²SCAN on a slab", "program": "dft", "known_error": "In our r²SCAN tests, work functions were 0.2 eV too low on average and up to 0.7 (37 faces of 16 crystals), and five elements' mean surface energies within 21% of measurement; compounds' are untested."}, "notes": ["The surface stress is rough: in our test on one face of a metal, it went from 0.8 to 1.9 N/m with the mesh and the thickness.", "The cut breaks 15.3 Hf–S (2.76 Å) bonds per nm², for the two new faces together.", "The slab is bare and stoichiometric. A learned potential (PET-OMat) chose its cut and starting positions, from which r²SCAN relaxed it. A reconstruction may have been missed, and no other thickness was tried.", "The values leave out spin–orbit coupling."], "values": {"surface_energy_J_per_m2": 0.51, "work_function_eV": 4.55, "tensile_surface_stress_averaged_over_directions_N_per_m": 3.6, "outer_atoms_move_out_from_slab_middle_A": {"S": 0.09}}, "structure": {"origin_choice": 2, "cell": {"a": 3.617, "c": 7.965}, "sites": [["Hf", "2c", 0.25, 0.25, 0.2731], ["Ge", "2a", 0.75, 0.25, 0], ["S", "2c", 0.25, 0.25, 0.6201]], "relaxed_in": "r²SCAN", "starting_structure": "a measured one from the Crystallography Open Database", "slab": {"atoms": 12, "thickness_A": 15.9, "surface_cell": {"a": 3.62, "b": 3.62, "gamma": 90.0}}}, "ground_state": {"method": "r²SCAN", "program": "dft", "energy_above_hull_meV_per_atom": 0, "magnetic_order": "none"}, "run_times": {"this_property": ["The learned potential PET-OMat, first guess at the structure, which DFT may not use (6 atoms): 10 s on 4 vCPUs (AMD EPYC).", "The learned potential PET-OMat, screening and relaxations of candidate slabs, 3 runs (at most 112 atoms): from 23 s (1 face) to 60 s (12 faces) on 16 vCPUs, summing to 1.9 min.", "r²SCAN relaxation in a fixed cell, 4 runs (cell with vacuum): from 12 s (12 atoms, 100 k-points, 4 steps) to 2.9 min (48 atoms, 30 k-points, 6 steps) on 16 vCPUs (AMD EPYC), summing to 4.2 min.", "r²SCAN single point, 4 runs: from 22 s (6 atoms, 2,025 k-points) to 49 s (6 atoms, 2,100 k-points) on 4 vCPUs (AMD EPYC), summing to 2.2 min.", "r²SCAN single point, 4 runs: from 21 s (24 atoms, 105 k-points, cell with vacuum) to 2.6 min (48 atoms, 60 k-points, cell with vacuum) on 16 vCPUs (AMD EPYC), summing to 4.1 min.", "Together these used 2.9 vCPU-hours.", "These runs were for 4 cuts of its faces together."]}}